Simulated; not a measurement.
{"formula": "Ba2Mg(BO3)2", "space_group": "R-3m", "property": "point defect", "of": {"defect": "Ba on Mg's site"}, "method": {"name": "DD-RSH-CAM supercell at one k-point, with the atoms held where r²SCAN left them after a search in PBEsol, and corrected for its size", "program": "VASP 6.6.1, with our DFT code for the band gap and the permittivities, and pydefect 0.10.1 for the correction"}, "notes": ["Charges from +2 to −4 were calculated, in a supercell of 66 atoms whose images lie 9.9 Å apart. There, at one mean-value k-point, away from Γ, VASP relaxed 24 defect structures with PBEsol, and then, with r²SCAN, the best at each charge that the defect held. A relaxation stops, often at its first step in the second functional, once it is predicted to gain under 4 meV more in the first or 8 meV in the second, and that gain is counted. One that runs out of steps may have up to 50 meV left. The size correction (after Kumagai and Oba) uses a static permittivity of 10.7 to 12.5 by axis.", "The remaining notes are on the crystal's structure and ground state.", "The gap in r²SCAN is typically 20 to 30% too narrow, by our tests."], "caution": "Some of these results are doubtful; see the notes after them.", "values": {"host_band_gap_eV": 8.47, "stable_charges": null, "transition_levels": [{"charges": "+1/0", "above_valence_band_eV": null, "below_conduction_band_eV": null}, {"charges": "0/-1", "above_valence_band_eV": 7.07, "below_conduction_band_eV": 1.4}, {"charges": "-1/-3", "above_valence_band_eV": null, "below_conduction_band_eV": null}, {"charges": "-3/-4", "above_valence_band_eV": 7.96, "below_conduction_band_eV": 0.51}]}, "structure": {"cell": {"a": 5.352, "c": 16.563}, "sites": [["Ba", "6c", 0, 0, 0.2238], ["Mg", "3a", 0, 0, 0], ["B", "6c", 0, 0, 0.4101], ["O", "18h", 0.1495, 0.8505, 0.5908]], "relaxed_in": "r²SCAN", "starting_structure": "a measured one from the Crystallography Open Database"}, "ground_state": {"method": "r²SCAN", "program": "our DFT code", "energy_above_hull_meV_per_atom": 0, "magnetic_order": "none"}, "notes_on_the_results": {"notes": ["VASP then ran DD-RSH-CAM on six of the defect's structures and on the perfect cell, with the atoms held. Those are the states that were stable in r²SCAN or might become so, and the hybrid hasn't tested any other charge. The valence-band top is the perfect cell's highest level, moved by r²SCAN's step from its k-point to the true top, and the gap of 8.5 eV is DD-RSH-CAM's by our DFT code. DD-RSH-CAM's share of exact exchange falls from 100% at short range to 30% at long range, which is the inverse of the crystal's electronic permittivity, and is half way between at 0.3 Å.", "The study in r²SCAN has these doubts. A hole traps itself beside it by 0.32 eV, and in the perfect crystal by 0.44 eV, so the defect hardly binds it, and the energy and levels at a charge of +1 aren't counted. The hybrid ran only on its structures, so a level beside a charge of +1 isn't settled here either.", "At a charge of −2 it was run only without spin, between two states that have spin. So a lower state there may have been missed, and the level that skips it isn't settled.", "As the Fermi level rises through the gap, the defect's charge seems to go from +1 to 0, then −1, then −3, then −4. (+1/0) isn't settled, and came out 1.05 eV above the valence-band top and 7.42 eV below the conduction-band bottom. (0/−1) lies 7.07 eV above the valence-band top and 1.40 eV below the conduction-band bottom. (−1/−3) isn't settled, and came out 7.41 eV above the valence-band top and 1.05 eV below the conduction-band bottom. It takes more than one electron at once, but there the charge −2 lies 0.07 eV higher, so near that a negative U isn't shown. (−3/−4) lies 7.96 eV above the valence-band top and 0.51 eV below the conduction-band bottom.", "Counting from the valence-band top, the study from r²SCAN's energies, in HSE06's gap of 6.6 eV, has (+1/0) at 0.32 eV; (0/−1) at 5.61 eV; (−1/−3) at 5.96 eV; (−3/−4) at 6.49 eV. That puts (+1/0) 6.29 eV, (0/−1) 1.00 eV, (−1/−3) 0.65 eV and (−3/−4) 0.12 eV below HSE06's conduction-band bottom. That study's energy at a charge of +1 isn't plain r²SCAN's, whose self-interaction tends to spread a carrier. The trapped hole's energy is taken from its orbital, as calculated in the same structure without that carrier. Not all of that study's levels are settled.", "At a charge of 0, it has 6 O at 2.46 to 2.52 Å, where Mg had 6 O at 2.12 Å. At a charge of −1, with one unpaired electron and 38% of the atoms' spin on one Ba, it has 6 O at 2.46 to 2.67 Å, where Mg had 6 O at 2.12 Å, and 4 O atoms have moved 0.6 to 0.8 Å away from the defect's site. At a charge of +1, with one unpaired electron and 89% of the atoms' spin on two O, it has 6 O at 2.49 to 2.59 Å, where Mg had 6 O at 2.12 Å. At a charge of −3, with one unpaired electron and 38% of the atoms' spin on one Ba, it has 6 O at 2.55 to 2.97 Å and 1 B at 3.04 Å, where Mg had 6 O at 2.12 Å, and lies 0.3 Å off the site, and one O atom has moved 1.3 Å away from the defect's site. At a charge of −4, it has 6 O at 2.54 to 3.03 Å and 1 B at 3.10 Å, where Mg had 6 O at 2.12 Å, and lies 0.3 Å off the site, and one O atom has moved 1.3 Å away from the defect's site.", "At a charge of +1, DD-RSH-CAM leaves a force of 1.4 eV/Å, net of any in the perfect cell, on an atom, so that state might gain up to some tenths of an eV by relaxing. With self-interaction taken out, the study in r²SCAN traps a hole 0.32 eV from the valence-band top, at a charge of +1. Methods can differ by half an eV or more on such a carrier, even on one structure.", "An electron that might trap itself beside it wasn't sought. This Ba has its usual valence at a charge of 0, so at −3 and −4 the last electrons may be trapped on the host's atoms beside it. Only the nearest neighbours are listed, so longer bonds may be left out.", "In the study in r²SCAN, the last electron at a charge of −4 is bound hardly more deeply, if at all, than one that traps itself in the perfect crystal, which gains 0.84 eV with its self-interaction avoided. So it may belong or pass to the host, and that charge may not be stable. In our tests on nine oxides of Zn, Cd or main-group metals, DD-RSH-CAM's gap was always wider than the measured one, by 0.7 eV on average. So this gap may be too wide, and levels may lie nearer one edge or both than is given."], "on_the_method": {"known_error": "This sort of defect wasn't checked systematically, but donors' levels deeper than 0.1 eV were 0.4 eV from measured ones on average, and anion vacancies' 0.2 eV."}}, "run_times": {"this_property": ["Our DFT code, r²SCAN DFPT permittivity and Born charges with their ground state (11 atoms, 108 k-points, further k-points of its own for the field's response): 8 s on 16 vCPUs (AMD EPYC).", "Our DFT code, RPA@r²SCAN dielectric matrix at one q-point with its ground state (11 atoms, 4 k-points, 1,229 empty bands, 150 eV screening cutoff): 7 s on 16 vCPUs (AMD EPYC).", "Our DFT code, DD-RSH-CAM single point (11 atoms, 50 k-points): 16 s on 16 vCPUs (AMD EPYC).", "Our DFT code, DD-RSH-CAM's screened stand-in single point with band energies (11 atoms, 50 k-points, bands at 1 k-point): 18 s on 16 vCPUs (AMD EPYC).", "Our DFT code, r²SCAN single point (11 atoms, 108 k-points): 3 s on 4 vCPUs (AMD EPYC 9R45).", "Our DFT code, HSE06 single point with band energies (11 atoms, 50 k-points, bands at 1 k-point): 16 s on 16 vCPUs (AMD EPYC).", "Our DFT code, r²SCAN single point with band energies (11 atoms, 196 k-points, bands at 4 k-points): 7 s on 4 vCPUs (AMD EPYC).", "Our DFT code, r²SCAN DFPT Γ-point phonons, permittivity and Born charges with their ground state (11 atoms, 108 k-points, further k-points of its own for the field's response): 48 s on 4 vCPUs (Intel Xeon 6975P-C).", "pydefect, finite-size charge corrections, 34 runs: 2 to 5 s each on 4 vCPUs, summing to 81 s.", "Its runs, timed or not, include those on the perfect crystal, and the semilocal search for the defect's structures."]}}